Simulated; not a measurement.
{"formula": "Rb2TeSe4", "space_group": "C2/m", "property": "relaxed structure and formation energy", "method": {"name": "r²SCAN+rVV10", "program": "dft", "known_error": "On compounds with a large volume per atom in our tests, it missed measured formation enthalpies by 0.06 eV per atom and volumes by 1.7% on average. Its competing phases and elements may have used one too. Put on one zero, their energies agreed within 0.13 meV per atom in nine of ten, but about one magnetic run in fifty ended in another state."}, "notes": ["A learned potential took the relaxation's first steps, and DFT finished it. No distortion of lower symmetry was looked for, except any that an order of spins or orbitals brings, so the crystal may be unstable against one.", "The values with spin–orbit coupling rest on a further run, with no atom moved. All the others leave it out.", "The hull is built from a list of measured and predicted phases of these elements, in the same method. Most of those were relaxed by a learned potential and then loosely by DFT, which in a few left the potential's cell as it was.", "The formation energy is relative to bcc Rb, trigonal Te and trigonal Se.", "Our list of phases has no other structure of this formula, so none was compared.", "Without spin–orbit coupling, a narrow gap in r²SCAN+rVV10 of a compound of Sb, Te, Hg or Tl can be too wide as well as too narrow."], "values": {"formation_energy_eV_per_atom": -0.749, "energy_above_hull_meV_per_atom": 0, "cohesive_energy_eV_per_atom": 2.89, "band_gap_eV": 1.14, "gap_is_direct": false, "least_direct_gap_eV": 1.3, "density_g_per_cm3": 4.57, "volume_Å3_per_atom": 31.86, "magnetic_order": "none", "formation_energy_with_spin_orbit_eV_per_atom": -0.748, "band_gap_with_spin_orbit_eV": 1.11, "least_direct_gap_with_spin_orbit_eV": 1.28, "dimensions_of_bonding": 3, "is_polar": false, "nearest_neighbours_Å": {"Se–Se": 2.38, "Te–Se": 2.84, "Rb–Se": 3.47}, "neighbours": {"Rb": "8 Se (2 at 3.47, 4 at 3.54 and 2 at 3.63 Å) and 1 Te at 3.74 Å", "Te": "4 Se at 2.84 Å and 2 Rb at 3.74 Å", "Se": "1 Se at 2.38 Å, 1 Te at 2.84 Å (Se–Se–Te 104°) and 4 Rb (1 at 3.47, 2 at 3.54 and 1 at 3.63 Å)"}, "shortest_distances_of_other_pairs_Å": {"Rb–Rb": 3.92}, "lowest_mixture_of_other_formulas": [{"formula": "RbTeSe3", "space_group": "P2_1/c", "share_of_atoms": 0.408, "formation_energy_eV_per_atom": -0.532, "structure_is_by_analogy": true}, {"formula": "Rb2TeSe2", "space_group": "Cmc2_1", "share_of_atoms": 0.306, "formation_energy_eV_per_atom": -0.992, "structure_is_from": "our own calculations"}, {"formula": "Rb2Se5", "space_group": "P2_12_12_1", "share_of_atoms": 0.286, "formation_energy_eV_per_atom": -0.71, "structure_is_from": "the Materials Project"}], "energy_above_that_mixture_meV_per_atom": -26}, "structure": {"cell": {"a": 10.995, "b": 8.561, "c": 5.283, "beta": 116.24}, "sites": [["Rb", "4i", 0.3235, 0, 0.6662], ["Te", "2a", 0, 0, 0], ["Se", "8j", 0.0849, 0.2373, 0.7381]], "relaxed_in": "r²SCAN+rVV10", "before_relaxation": {"source": "a calculated one from the Materials Project", "space_group": "C2/m", "cell": {"a": 11.164, "b": 8.689, "c": 5.323, "beta": 115.38}, "sites": [["Rb", "4i", 0.3226, 0, 0.6627], ["Te", "2a", 0, 0, 0], ["Se", "8j", 0.0816, 0.2345, 0.7341]]}}, "notes_on_the_results": {"notes": ["The relaxed crystal is itself among the listed phases, one from the Materials Project, and the Materials Project or the COD lists a sample in its space group.", "No moments survive from a start with parallel spins.", "The band gap is indirect, from Γ to a point near k = (1, 0.18, −0.5). The least direct gap lies at a point near k = (0.73, 0.41, −0.35). Here k is in the reciprocal axes of the conventional cell."]}, "run_times": {"relaxation_and_ground_state": ["r²SCAN+rVV10 single point, 3 runs (7 atoms): from 6 s (30 k-points) to 23 s (180 k-points) on 4 vCPUs (Intel Xeon), summing to 51 s.", "r²SCAN+rVV10 relaxation (7 atoms, 45 k-points, 6 steps): 13 s on 4 vCPUs (Intel Xeon 6975P-C).", "r²SCAN+rVV10 single point with band energies, 2 runs (7 atoms, 45 k-points): 17 s (bands at 32 k-points) and 33 s (bands at 79 k-points) on 4 vCPUs (Intel Xeon).", "r²SCAN+rVV10+SOC single point with band energies (7 atoms, 30 k-points, bands at 14 k-points): 15 s on 16 vCPUs (AMD EPYC).", "Together these used 12 vCPU-minutes."]}}